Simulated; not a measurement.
{"formula": "Rb2KSbF6", "space_group": "R3", "property": "orbital make-up of the electronic states", "method": {"name": "r²SCAN, with Löwdin's projections of the states", "program": "our DFT code", "known_error": "In our tests on 61 crystals, our DFT code and VASP agreed within 0.05 eV on a centre and 1 point on a share nine times in ten, but another choice of orbitals often changes a share by 10 to 60% of itself, and typically moves a centre by 0.1 eV, or by 0.3 for an early metal's d and 0.7 for a metal's p."}, "notes": ["Our DFT code projects the states on free atoms' orbitals, made orthogonal by Löwdin's method, and our own script averages over energy, so counts and shares are approximate.", "A shell's centre is the mean energy of the middle 80% of its filled states, over all its element's atoms, and its marks are the means around their 10% and 90% points. Its count includes its share of the bonds, so a formally empty shell has one too.", "What a shell has below the lowest energy that is counted, as in the 2s bands of N, O and F, is left out, so its count can be short.", "Energies are from the valence-band top, and states are counted down to −12 eV, or −17 for Rb 4p, K 3p and Sb 5s. A shell may have gaps between its marks, so its centre is a mean and needn't be a level. Weight in a distant band can pull a mark far out, and the centre too.", "The shares of the highest filled and the lowest empty state are means over any states that are degenerate with them. Those within 0.3 eV can differ, since a flatter band nearby can outweigh that state.", "These states are calculated without spin–orbit coupling, which would split Rb 4p and Sb 5p.", "The remaining notes are on the crystal's structure and ground state.", "The gap of a halide in r²SCAN is typically 25 to 35% too narrow, by our tests."], "caution": "Some of these results are doubtful; see the notes after them.", "values": {"filled_shells": {"Rb 4p": {"electrons_per_atom": 6.0, "centre_eV": -9.23, "lower_mark_eV": -9.3, "upper_mark_eV": -9.1}, "K 3p": {"electrons_per_atom": 6.0, "centre_eV": -11.86, "lower_mark_eV": -11.9, "upper_mark_eV": -11.8}, "Sb 5s": {"electrons_per_atom": 1.7, "centre_eV": -5.49, "lower_mark_eV": -8.5, "upper_mark_eV": 0.0}, "Sb 5p": {"electrons_per_atom": 1.2, "centre_eV": -4.58, "lower_mark_eV": -5.2, "upper_mark_eV": -1.2}, "F 2p": {"electrons_per_atom": 5.7, "centre_eV": -3.31, "lower_mark_eV": -5.3, "upper_mark_eV": -2.3}}, "shares_within_0.3_eV_of_the_valence_band_top_percent": {"F 2p": 59, "Sb 5s": 29, "Sb 5p": 7, "the rest": 6}, "shares_within_0.3_eV_of_the_conduction_band_bottom_percent": {"Sb 5p": 42, "F 2p": 13, "Sb 5s": 3, "the rest": 42}, "shares_of_the_highest_filled_state_percent": {"F 2p": 59, "Sb 5s": 32, "Sb 5p": 7, "the rest": 2}, "shares_of_the_lowest_empty_state_percent": {"Sb 5p": 39, "F 2p": 11, "Sb 5s": 1, "the rest": 48}}, "structure": {"cell": {"a": 6.723, "c": 15.042}, "sites": [["Rb", "3a", 0, 0, 0], ["Rb", "3a", 0, 0, 0.4954], ["K", "3a", 0, 0, 0.2451], ["Sb", "3a", 0, 0, 0.7498], ["F", "9b", 0.0789, 0.3583, 0.7976], ["F", "9b", 0.1368, 0.7266, 0.3273]], "relaxed_in": "r²SCAN", "starting_structure": "a calculated one from the Alexandria database"}, "ground_state": {"method": "r²SCAN", "program": "our DFT code", "energy_above_hull_meV_per_atom": 53, "magnetic_order": "none"}, "notes_on_the_results": {"notes": ["The highest energy at which Rb 4p holds most of the states is −9.10 eV, and the next band begins 0.55 eV above that. The highest energy at which K 3p holds most of the states is −11.80 eV, and the next band begins 2.40 eV above that.", "The rest of the states lies in shells that aren't named, such as most elements' outer s, or in no orbital, as between the atoms. At the conduction-band bottom it is so large that the named shells are a poor description. Most metals' empty p shells aren't projected on, so their neighbours' counts and shares take in part of that weight."]}, "run_times": {"this_property": ["Our DFT code, r²SCAN single point with density of states (10 atoms, 5×5×5 k-mesh, 10×10×10 k-mesh for the density of states): 37 s on 16 vCPUs (Intel Xeon)."]}}